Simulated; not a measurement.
{"formula": "VMoCr2", "space_group": "P4/mmm", "property": "optical response and colour of a metal", "method": {"name": "r²SCAN", "program": "dft", "known_error": "In our tests on 21 metals, its reflectance near 633 nm missed the measured one by 4 percentage points in the median, but by 19 to 28 in copper, TiN and AuAl₂, and in an earlier test by 38 in VN."}, "notes": ["The spectrum is that of independent particles, without local fields or spin–orbit coupling. The free electrons' damping isn't calculated, but taken as 0.1 eV. The transitions between bands are smeared by 0.1 eV, and their lifetimes, which would smooth peaks and dips, are left out.", "A reflectance is a flat surface's at normal incidence, and the colour is that of its mirror reflection in daylight. They and ε are means over polarisations. The film is free-standing and has that mean ε, and the sunlight is AM1.5G. The sphere is far smaller than the wavelength, and a value for a range is a mean over photon energy.", "These are the figures of the magnetic order that is given, and can change much with that order. The plasma energy and colour can be far off if the moments are false.", "The lowest plasmon is taken as the first energy at which ε₁ rises through zero with an ε₂ under 2, or under 5 if that zero is sharp. The strongest peak of energy loss can lie far higher. Over 8 eV ε₁ often grazes zero, so the plasmon can be many eV wide, and another zero could have counted. Its energy hasn't been tested against measurement.", "The remaining notes are on the crystal's structure and ground state.", "r²SCAN puts the magnetic metals Cr, Fe and Co too low in energy beside many of their compounds, so one that has been made can seem unstable, most of all where that element is among its competing phases.", "r²SCAN can give a metal moments that are too large, or that the real one lacks, and can choose the wrong order."], "structure": {"cell": {"a": 4.212, "c": 2.985}, "sites": [["V", "1a", 0, 0, 0], ["Mo", "1c", 0.5, 0.5, 0], ["Cr", "2e", 0, 0.5, 0.5]], "relaxed_in": "r²SCAN", "starting_structure": "a calculated one from the Alexandria database"}, "values": {"unscreened_plasma_energy_of_free_electrons_eV": 6.03, "least_unscreened_plasma_energy_over_polarisations_eV": 5.96, "polarisation_of_plasmon_and_onset": "none, as they are those of the mean ε", "lowest_plasmon_eV": 10.8, "interband_onset_eV": null, "reflectance_percent": {"450 nm": 59, "550 nm": 60, "633 nm": 58, "650 nm": 58}, "permittivity_at_633_nm": {"ε1": 16, "ε2": 35}, "interband_ε2": {"0.5 eV": 33, "0.75 eV": 21, "1 eV": 23, "1.25 eV": 20, "1.5 eV": 22, "2 eV": 35, "3 eV": 29, "5 eV": 13}, "colour_CIELAB": {"L*": 82, "a*": -2, "b*": 0, "C*": 2}, "sunlight_absorbed_by_an_opaque_piece_percent": 40, "daylight_through_a_10_nm_film_percent": 11, "width_of_hyperbolic_range_eV": 0.0, "absorption_of_a_small_sphere_in_water_um2_per_um3": {"400 to 700 nm": 7.2, "700 to 1350 nm": 4.4}, "mean_interband_ε2_from_800_to_2500_nm": 22}, "ground_state": {"method": "r²SCAN", "program": "dft", "energy_above_hull_meV_per_atom": 124, "magnetic_order": "ferrimagnetic"}, "notes_on_the_results": {"notes": ["The free electrons' plasma energy is 6.03 eV (6.0 across c and 6.2 along c). The mean ε₁ first rises through zero at 1.15 eV, but with an ε₂ of 24 that is too damped to count as a plasmon. The lowest zero that is sharp, or has little loss, is the plasmon at 10.80 eV.", "Up to 8 eV, the mean ε₂ of the transitions between bands has a local peak of 37 at 2.3 eV. It is already over 1 at 0.3 eV, the lowest energy that is looked at, so no onset is given. A clear window, in which it stays under 1 just above the plasmon, is looked for only where the plasmon lies under 5 eV.", "Between 0.5 and 5 eV, a small sphere of it in water absorbs with its most prominent peak at 1.22 eV, where its cross-section for each volume is 5.4 μm² per μm³ and ε is 3.5 + 21i. By 5 eV that cross-section has risen further, to 29. The sphere's plasmon needs ε₁ near −3.5 and a small ε₂.", "From 2.70 eV to 2.83 eV, ε₁ is negative for one polarisation and positive for another. But to count as hyperbolic it has to be larger in size than ε₂ in both, and no such range is 0.05 eV wide. Within that stretch it comes nearest at 2.76 eV, where ε is 3.3 + 30i across c and −0.52 + 31i along c."]}, "run_times": {"this_property": ["r²SCAN single point with independent-particle optics (4 atoms, 3,872 k-points, 1,936-point k-mesh for the optics, 68 bands, k·p interpolation between the k-points, spin-polarised): 2.6 min on 4 vCPUs (Intel Xeon)."]}}